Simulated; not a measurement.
{"formula": "Ba3Zn2Ge2", "space_group": "C2/m", "property": "Bader charges", "method": {"name": "r²SCAN, with Bader's analysis of the density", "program": "our DFT code", "known_error": "In our tests on over 100 crystals, our DFT code's and VASP's mean charges of an element differed by 0.01 e in the median, and by about 0.3 e at most, in perchlorates, where our DFT code's match a calculation with all the electrons."}, "notes": ["Sites are numbered by element in the order of the structure's list, and are given only where an element's atoms differ by 0.05 e or more.", "A Bader charge is not an oxidation state: in a salt it's usually smaller, and in an alloy it also counts how the atoms share the space.", "Our own script averages the atoms' charges, and gives any maximum of the density on a bond between two like atoms of a non-metal or metalloid to those atoms.", "Electrons between the atoms, as in an electride, count as an atom's unless the density has a maximum there."], "values": {"mean_charges_e": {"Ba": 1.17, "Zn": -0.48, "Ge": -1.27}, "charges_of_unlike_sites_e": {"Ba1": 1.25, "Ba2": 1.12}, "mean_basin_volumes_Å3": {"Ba": 30.6, "Zn": 27.0, "Ge": 36.4}}, "structure": {"cell": {"a": 12.253, "b": 4.939, "c": 7.824, "beta": 112.59}, "sites": [["Ba", "2a", 0, 0, 0], ["Ba", "4i", 0.1735, 0, 0.6206], ["Zn", "4i", 0.305, 0, 0.0771], ["Ge", "4i", 0.4852, 0, 0.6593]], "relaxed_in": "r²SCAN", "starting_structure": "a calculated one from the Alexandria database"}, "ground_state": {"method": "r²SCAN", "program": "our DFT code", "energy_above_hull_meV_per_atom": 88, "magnetic_order": "none"}, "run_times": {"this_property": ["Our DFT code, r²SCAN single point with Bader charges (7 atoms, 480 k-points): 11 s on 16 vCPUs (AMD EPYC)."]}}